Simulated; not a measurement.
{"formula": "Sr2YMn2AlO7", "space_group": "Ima2", "property": "refractive index and optical absorption", "method": {"name": "r²SCAN+U by independent particles, moved to HSE06's gap, without excitons, local fields, phonons or spin–orbit coupling", "program": "dft", "known_error": "We have no test on magnets, and in our tests on 54 other crystals with direct gaps over 1.2 eV, it missed the refractive index measured below the gap by 3% on average."}, "notes": ["In a magnet one shift for all transitions is crude, and those within an ion's own shell, which colour many such crystals, are missing.", "The onsets share the error of HSE06's gap. In our tests on eight chalcogenides of divalent manganese, HSE06 missed the measured gap by 0.3 eV on average, and was about 1 eV too narrow in the one oxide.", "The remaining notes are on the crystal's structure and ground state.", "In our tests on oxides of divalent Mn or Ni, the gap in r²SCAN with a U was mostly too narrow, by up to 1.8 eV.", "r²SCAN+U can choose the wrong magnetic order, or give one to a crystal that really has none."], "structure": {"cell": {"a": 21.863, "b": 5.818, "c": 5.625}, "sites": [["Sr", "8c", 0.1553, 0.0245, 0], ["Y", "4a", 0, 0, -0.0101], ["Mn", "8c", 0.0827, 0.502, 0.002], ["Al", "4b", 0.25, 0.5773, 0.9764], ["O", "4b", 0.25, 0.6821, 0.6758], ["O", "8c", 0.0634, 0.2081, 0.2146], ["O", "8c", 0.0729, 0.7006, 0.3021], ["O", "8c", 0.1805, 0.064, 0.5177]], "relaxed_in": "r²SCAN+U (U = 1.7 eV on Mn)", "starting_structure": "a calculated one from the Materials Project"}, "values": {"refractive_index_at_long_wavelengths": 1.9, "electronic_permittivity": 3.62, "refractive_index_at_589_nm": 1.95, "refractive_index_at_589_nm_by_polarisation": {"along a": 1.96, "along b": 1.95, "along c": 1.93}, "birefringence_at_long_wavelengths": 0.031, "birefringence_at_589_nm": 0.034, "abbe_number": null, "onset_of_direct_absorption_at_1_per_μm_eV": 3.47, "onset_above_band_gap_eV": 0.94, "onset_of_direct_absorption_at_10_per_μm_eV": 4.73, "direct_absorption_at_589_nm_per_μm": 0, "efficiency_of_an_ideal_solar_cell_0.5_μm_thick_by_direct_absorption_percent": 2.3}, "ground_state": {"method": "r²SCAN+U", "program": "dft", "energy_above_hull_meV_per_atom": 49, "magnetic_order": "antiferromagnetic"}, "notes_on_the_results": {"notes": ["Every transition is moved up by 0.84 eV, which makes the least direct gap 2.63 eV, as in HSE06. The band gap in HSE06 is 2.54 eV, and without phonons nothing is absorbed between the two.", "The transition across r²SCAN+U's least direct gap is forbidden or nearly so: its Kane energy 2|p|²/m is under 0.01 eV. The first transition at that point whose mean Kane energy is 1 eV or more lies 1.67 eV higher.", "Direct absorption that is under 1 per μm, but can still matter in a thick piece, begins at the least direct gap of 2.63 eV.", "Some polarisation reaches 1 per μm at 3.42 eV, and at 3.84 eV all of them do, a spread of 0.42 eV. By axis, it is first reached at 3.84 eV along a, 3.42 eV along b and 3.42 eV along c.", "Up to 10 eV, the mean ε₂, smoothed by 0.1 eV, has a peak of 1.4 at 5.4 eV.", "The mean index rises by 0.0357 from 656 to 486 nm, for an Abbe number of 26.5, which doesn't count, since the crystal absorbs at or near those wavelengths.", "Sunlight (AM1.5G) offers 5.7 mA/cm² above the band gap of 2.54 eV, of which a film 500 nm thick on a mirror, with no reflection at its front, absorbs 1.1 by direct transitions. With only the radiative loss of a perfect absorber with that gap, a film's efficiency would be 2.3%."]}, "run_times": {"this_property": ["HSE06 single point with band energies (52 atoms, 12 k-points, bands at 8 k-points, spin-polarised): 2.4 min on 32 vCPUs (AMD EPYC).", "r²SCAN+U single point with independent-particle optics (52 atoms, 60 k-points, 30-point k-mesh for the optics, 465 bands, k·p interpolation between the k-points, spin-polarised): 5.5 min on 16 vCPUs (AMD EPYC).", "r²SCAN+U single point with independent-particle optics (52 atoms, 60 k-points, 1 k-point for the optics, 173 empty bands, spin-polarised): 5.8 min on 16 vCPUs (AMD EPYC).", "Together these used 4.3 vCPU-hours."]}}